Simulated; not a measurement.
{"formula": "NiCu4Au2", "space_group": "I4/mmm", "property": "relaxed structure and formation energy", "method": {"name": "r²SCAN", "program": "our DFT code", "known_error": "On alloys and other crystals with few anions or none in our tests, it missed measured formation enthalpies by 0.05 eV per atom and volumes by 1.5% on average. Its competing phases and elements may have used any of our builds. Put on one zero, their energies agreed within 0.13 meV per atom in nine of ten, but about one magnetic run in fifty ended in another state."}, "notes": ["A learned potential took the relaxation's first steps, and DFT finished it. No distortion of lower symmetry was looked for, except any that an order of spins or orbitals brings, so the crystal may be unstable against one.", "The values with spin–orbit coupling rest on a further run, with no atom moved. All the others leave it out. In our tests on six compounds, our DFT code and VASP differed by 0.01 eV per atom on average in the coupling's effect on the formation energy.", "The hull is built from a list of measured and predicted phases of these elements, in the same method. Most of those were relaxed by a learned potential and then loosely by DFT, which in a few left the potential's cell as it was.", "In our tests the cohesive energies of 22 transition metals missed by 0.4 eV per atom on average, and a compound carries its elements' errors in proportion.", "The states at the Fermi level are averaged over about 0.1 eV.", "The formation energy is relative to ferromagnetic fcc Ni, fcc Cu and fcc Au.", "Our list of phases has no other structure of this formula, so none was compared."], "values": {"formation_energy_eV_per_atom": 0.064, "energy_above_hull_meV_per_atom": 103, "cohesive_energy_eV_per_atom": 3.8, "band_gap_eV": 0.0, "states_at_fermi_level_per_eV_per_atom": 0.4, "unenhanced_sommerfeld_coefficient_mJ_per_K2_per_mol_of_atoms": 0.94, "density_g_per_cm3": 11.89, "volume_Å3_per_atom": 14.11, "magnetic_order": "none", "formation_energy_with_spin_orbit_eV_per_atom": 0.052, "band_gap_with_spin_orbit_eV": 0.0, "states_at_fermi_level_with_spin_orbit_per_eV_per_atom": 0.39, "dimensions_of_bonding": 3, "is_polar": false, "nearest_neighbours_Å": {"Cu–Cu": 2.57, "Ni–Au": 2.57}, "neighbours": {"Ni": "4 Au at 2.57 Å and 8 Cu at 2.61 Å [cuboctahedron]", "Cu": "4 Cu at 2.57 Å, 2 Ni at 2.61 Å and 4 Au at 2.61 Å", "Au": "2 Ni at 2.57 Å and 8 Cu at 2.61 Å"}, "shortest_distances_of_other_pairs_Å": {"Au–Au": 3.63}, "lowest_mixture_of_other_formulas": [{"formula": "Cu3Au", "space_group": "Pm-3m", "share_of_atoms": 0.571, "formation_energy_eV_per_atom": -0.041, "structure_is_from": "the Materials Project"}, {"formula": "CuAu", "space_group": "P4/mmm", "share_of_atoms": 0.286, "formation_energy_eV_per_atom": -0.055, "structure_is_from": "the Materials Project"}, {"formula": "Ni", "share_of_atoms": 0.143}], "energy_above_that_mixture_meV_per_atom": 103}, "structure": {"cell": {"a": 5.138, "c": 7.481}, "sites": [["Ni", "2a", 0, 0, 0], ["Cu", "8f", 0.25, 0.25, 0.25], ["Au", "4c", 0, 0.5, 0]], "relaxed_in": "r²SCAN", "before_relaxation": {"source": "a calculated one from the Alexandria database", "space_group": "I4/mmm", "cell": {"a": 5.205, "c": 7.584}, "sites": [["Ni", "2a", 0, 0, 0], ["Cu", "8f", 0.25, 0.25, 0.25], ["Au", "4c", 0, 0.5, 0]]}}, "notes_on_the_results": {"notes": ["No lower state came from starting with parallel or opposed spins."]}, "run_times": {"relaxation_and_ground_state": ["The learned potential PET-OMat, first guess at the structure, which DFT may not use (7 atoms): 8 s on 4 vCPUs (AMD EPYC).", "Our DFT code, r²SCAN single point, 10 runs: from 6 s (7 atoms, 300 k-points, light settings) to 28 s (14 atoms, 150 k-points, spin-polarised, light settings) on 4 vCPUs (Intel Xeon), summing to 2.1 min.", "Our DFT code, r²SCAN single point, 2 runs (14 atoms, spin-polarised, light settings): 14 s (216 k-points) and 23 s (256 k-points) on 16 vCPUs.", "Our DFT code, r²SCAN relaxation (7 atoms, 7×7×7 k-mesh, 5 steps): 14 s on 4 vCPUs (Intel Xeon).", "Our DFT code, r²SCAN relaxation (7 atoms, 10×10×10 k-mesh, 5 steps): 9 s on 16 vCPUs (AMD EPYC).", "Our DFT code, r²SCAN single point with band energies (7 atoms, 432 k-points, bands at 200 k-points): 24 s on 4 vCPUs (Intel Xeon).", "Our DFT code, r²SCAN single point with density of states (7 atoms, 6×6×6 k-mesh, 12×12×12 k-mesh for the density of states): 17 s on 4 vCPUs (Intel Xeon).", "Our DFT code, r²SCAN+SOC single point with density of states (7 atoms, 6×6×6 k-mesh, 12×12×12 k-mesh for the density of states): 12 s on 16 vCPUs (AMD EPYC).", "Together these used 28 vCPU-minutes."]}}